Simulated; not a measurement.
{"formula": "LaZnAsO", "space_group": "P4/nmm", "property": "point defect", "of": {"defect": "La vacancy"}, "method": {"name": "r²SCAN supercell at one k-point, searched from several starting structures in PBEsol, corrected for its size, and set against HSE06's band edges", "program": "VASP 6.6.1, with our DFT code for the band edges and the permittivity, and pydefect 0.10.1 for the correction", "known_error": "This sort of defect wasn't checked systematically, but donors' levels deeper than 0.1 eV were 0.4 eV from measured ones on average, and anion vacancies' 0.6 eV; formation energies were 0.5 eV off for Schottky and Frenkel pairs, nearly all in halides, and a like calculation of neutral oxygen vacancies was 0.8 eV off."}, "notes": ["Charges from +1 to −3 were calculated, in a supercell of 64 atoms whose images lie 11.6 Å apart. There, at one mean-value k-point, away from Γ, VASP relaxed 19 defect structures with PBEsol, and then, with r²SCAN, the best at each charge that the defect held. A relaxation stops, often at its first step in the second functional, once it is predicted to gain under 4 meV more in the first or 8 meV in the second, and that gain is counted. One that runs out of steps may have up to 50 meV left. The size correction (after Kumagai and Oba) uses a static permittivity of 20 to 26 by axis.", "O₂ is taken as no richer than at 1000 K and 1 bar, and all else is at 0 K."], "caution": "Some of these results are doubtful; see the notes after them.", "values": {"host_band_gap_eV": 1.31, "stable_charges": [0, -1, -2, -3], "transition_levels": [{"charges": "0/-1", "above_valence_band_eV": 0.01, "below_conduction_band_eV": 1.29, "kind": "shallow acceptor"}, {"charges": "-1/-2", "above_valence_band_eV": 0.06, "below_conduction_band_eV": 1.25, "kind": "shallow acceptor"}, {"charges": "-2/-3", "above_valence_band_eV": 0.14, "below_conduction_band_eV": 1.17, "kind": "shallow acceptor"}], "formation_energy_with_fermi_level_at_valence_band_top_eV": {"0": 3.93, "-1": 3.94, "-2": 4.0, "-3": 4.14}, "formation_energy_with_fermi_level_in_mid_gap_eV": 2.18, "growth_for_these_energies": {"favours_the_defect": "most", "chemical_potentials_from_elements_at_0_K_eV": {"La": -4.96}, "in_equilibrium_with": ["solid La₂O₃ from the Materials Project", "solid ZnAs₂ from the Materials Project", "solid ZnO from the Materials Project"]}, "opposite_growth": {"chemical_potentials_from_elements_at_0_K_eV": {"La": -2.34}, "in_equilibrium_with": ["solid La₂O₃ from the Materials Project", "solid LaAs from the Materials Project", "solid LaZn₁₃ from the Materials Project"], "adds_to_formation_energy_eV": 2.62}}, "structure": {"origin_choice": 2, "cell": {"a": 4.09, "c": 9.109}, "sites": [["La", "2c", 0.25, 0.25, 0.3662], ["Zn", "2a", 0.75, 0.25, 0], ["As", "2c", 0.25, 0.25, 0.8314], ["O", "2b", 0.75, 0.25, 0.5]], "relaxed_in": "r²SCAN", "starting_structure": "a calculated one from the Materials Project"}, "ground_state": {"method": "r²SCAN", "program": "our DFT code", "energy_above_hull_meV_per_atom": 0, "magnetic_order": "none"}, "notes_on_the_results": {"notes": ["Aligned by the mean electrostatic potential, HSE06's valence-band top lies 0.22 eV below r²SCAN's, and its conduction-band bottom 0.21 eV above r²SCAN's, whose gap is 0.88 eV with the supercell's settings. Unless it is said below, a deep level stays put while those edges move, so its depth changes by that edge's shift.", "The level (0/−1) is shallow: no deeper state of its hole was found by a search that began in PBEsol, and a hydrogen-like model with a calculated band mass of 0.64 free-electron masses binds it by roughly 0.015 eV. The level (−1/−2) is shallow: no deeper state of its hole was found by a search that began in PBEsol, and a hydrogen-like model with a calculated band mass of 0.64 free-electron masses binds it by roughly 0.06 eV. The level (−2/−3) is shallow: no deeper state of its hole was found by a search that began in PBEsol, and a hydrogen-like model with a calculated band mass of 0.64 free-electron masses binds it by roughly 0.14 eV.", "At a charge of −3, its 4 nearest O (at first 2.38 Å away) move about 0.25 Å outwards.", "At a charge of 0 at least one starting structure didn't settle, or rearranged the whole cell, and is left out. At a charge of −1 or above, the vacancy's holes can bond the anions around it in many ways. So further starting structures brought those anions together, or moved one towards the empty site. The most promising new structures, if any, were also relaxed in r²SCAN, and count where it finds them clearly lower. A still lower one isn't ruled out.", "With the Fermi level at the valence-band top, the formation energy is 10.73 eV at a charge of +1. By these runs that charge is never stable, and in a larger cell the defect may not keep it.", "The size correction reaches 1.8 eV, so the energy at a charge of −3 is less sure.", "The remaining notes are on the crystal's structure and ground state.", "At its size, the gap in r²SCAN is typically 20 to 40% too narrow, by our tests, and can be under half the real one."]}, "run_times": {"this_property": ["Our DFT code, r²SCAN single point (8 atoms, 64 k-points): 7 s on 4 vCPUs (AMD EPYC).", "Our DFT code, HSE06 single point with band energies (8 atoms, 147 k-points, bands at 3 k-points): 74 s on 16 vCPUs (AMD EPYC).", "Our DFT code, r²SCAN single point with band energies (8 atoms, 128 k-points, bands at 4 k-points): 8 s on 4 vCPUs (AMD EPYC).", "Our DFT code, r²SCAN DFPT Γ-point phonons, permittivity and Born charges with their ground state (8 atoms, 144 k-points, 1,152-point k-mesh for the density and further k-points of its own for the field's response): 57 s on 16 vCPUs (AMD EPYC).", "pydefect, finite-size charge corrections, 19 runs: 2 to 3 s each on 4 vCPUs (AMD EPYC), summing to 41 s.", "Its runs, timed or not, include those on the perfect crystal, and any on an element, but not those behind its hull of competing phases."]}}